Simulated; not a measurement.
{"formula": "Pb3SnTe4", "space_group": "Pm-3m", "property": "point defect", "of": {"defect": "Te vacancy", "site": ["Te", "1b", 0.5, 0.5, 0.5]}, "method": {"name": "r²SCAN+rVV10 supercell at one k-point, searched from several starting structures in PBEsol, corrected for its size, and set against HSE06's band edges", "program": "VASP 6.6.1, with our DFT code for the band edges and the permittivity, and pydefect 0.10.1 for the correction", "known_error": "Seven anion vacancies' levels were 0.6 eV from measured ones on average; formation energies were 0.5 eV off for Schottky and Frenkel pairs, nearly all in halides, and a like calculation of neutral oxygen vacancies was 0.8 eV off."}, "notes": ["An element's sites are numbered in the order in which the structure lists them.", "The remaining notes are on the crystal's structure and ground state.", "Without spin–orbit coupling, the gap in r²SCAN+rVV10 of a compound of Pb, Bi or Po can be far wider than the real one, as it is in PbTe and Bi₂Te₃.", "With spin–orbit coupling a gap in r²SCAN+rVV10 is usually too narrow, so it needn't be nearer the real one than the gap without."], "caution": "Some of these results are doubtful; see the notes after them.", "values": {"stable_charges": null, "transition_levels": null, "formation_energy_with_fermi_level_at_valence_band_top_eV": null, "formation_energy_with_fermi_level_in_mid_gap_eV": null}, "structure": {"cell": {"a": 6.454}, "sites": [["Pb", "3c", 0, 0.5, 0.5], ["Sn", "1a", 0, 0, 0], ["Te", "1b", 0.5, 0.5, 0.5], ["Te", "3d", 0.5, 0, 0]], "relaxed_in": "r²SCAN+rVV10", "starting_structure": "an ordered model of a disordered alloy, made by putting other elements into a structure from the Materials Project or the Crystallography Open Database and relaxing it with the learned potential PET-OMat"}, "ground_state": {"method": "r²SCAN+rVV10", "program": "our DFT code", "energy_above_hull_meV_per_atom": 5, "magnetic_order": "none"}, "notes_on_the_results": {"notes": ["Charges from +4 to 0 were calculated, in a supercell of 48 atoms whose images lie 11.2 Å apart. There, at one mean-value k-point, away from Γ, VASP relaxed 18 defect structures with PBEsol, and then, with r²SCAN+rVV10, the best at each charge that the defect held. A relaxation stops, often at its first step in the second functional, once it is predicted to gain under 4 meV more in the first or 8 meV in the second, and that gain is counted. One that runs out of steps may have up to 50 meV left. The size correction (after Kumagai and Oba) uses a static permittivity taken as over 200. In our DFT code's perturbation theory with r²SCAN a polar vibration is imaginary, at 47i cm⁻¹, perhaps only for want of k-points, and that vibration is taken as real and very soft. That functional gives this crystal a direct gap of only 0.23 eV, so the permittivity is a rough one, from a coarse k-mesh that avoids the points of high symmetry. Each of two sites of Te had its own search through the charges. The numbers here are for the site Te1.", "The band edges are HSE06's, by our DFT code, 0.4 eV apart. Aligned by the mean electrostatic potential, HSE06's valence-band top lies 0.14 eV below r²SCAN+rVV10's, and its conduction-band bottom 0.03 eV above r²SCAN+rVV10's, whose gap is 0.20 eV with the supercell's settings. Spin–orbit coupling is left out, and may narrow that gap by up to about 1 eV. Unless it is said below, a deep level stays put while those edges move, so its depth changes by that edge's shift.", "The defect's levels aren't settled, since at a charge of +4, +2 and 0 the whole cell rearranged. Started from the same rearrangement, the perfect supercell falls by 0.89 eV in PBEsol, so at the search's rough settings the crystal itself isn't stable.", "On Te2 the levels aren't settled, since at a charge of +4, +2 and 0 the whole cell rearranged. Started from the same rearrangement, the perfect supercell falls by 0.89 eV in PBEsol, so at the search's rough settings the crystal itself isn't stable. So a lower state on another site may have been missed.", "These further numbers aren't settled. States at a charge of +2 and 0 aren't counted, since the whole cell rearranged. If they are counted, then by r²SCAN+rVV10's own states, at +2 and 0, the charge is 0 throughout the gap, and the uncounted state at a charge of +2 misses being stable by 0.26 eV. A rearranged cell's energy may include the 0.89 eV that the perfect supercell gains too. The formation energy in mid-gap is then 0.58 eV, under the conditions of growth that favour the defect most.", "Another form of this crystal is 1 meV per atom lower, so this one may be unstable to a distortion that this supercell can't hold."]}, "run_times": {"this_property": ["Our DFT code, r²SCAN single point, 2 runs (8 atoms): 3 s (32 k-points) and 5 s (128 k-points) on 4 vCPUs (AMD EPYC).", "Our DFT code, r²SCAN single point with band energies, 4 runs (8 atoms, 5×5×5 k-mesh): from 4 s (bands at 2 k-points) to 10 s (bands at 36 k-points) on 4 vCPUs (AMD EPYC), summing to 25 s.", "Our DFT code, HSE06 single point with band energies, 4 runs (8 atoms, 54 k-points): from 33 s (bands at 1 k-point) to 42 s (bands at 2 k-points) on 16 vCPUs (AMD EPYC), summing to 2.5 min.", "Our DFT code, r²SCAN DFPT permittivity and Born charges with their ground state (8 atoms, 32 k-points): 3.0 min on 4 vCPUs (AMD EPYC).", "Our DFT code, r²SCAN DFPT Γ-point phonons with their ground state (8 atoms, 32 k-points): 7.2 min on 4 vCPUs (AMD EPYC).", "pydefect, finite-size charge corrections, 13 runs: 2 to 3 s each on 4 vCPUs (AMD EPYC), summing to 28 s.", "Its runs, timed or not, include those on the perfect crystal, and any on an element, but not those behind its hull of competing phases."]}}